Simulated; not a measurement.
{"formula": "La3AgO6", "space_group": "P2/m", "property": "point defect", "of": {"defect": "Mg on La's site", "site": ["La", "2n", 0.3854, 0.5, 0.2258]}, "method": {"name": "HSE06 supercell at one k-point, with the atoms held where r²SCAN left them after a search in PBEsol, and corrected for its size", "program": "VASP 6.6.1, with our DFT code for the band gap and the permittivities, and pydefect 0.10.1 for the correction"}, "notes": ["This Mg has no valence electron left to give once the defect's charge is −1, so at +1 the further holes are on the host's atoms. Only the nearest neighbours are listed, so longer bonds may be left out.", "The remaining notes are on the crystal's structure and ground state.", "In our tests on oxides and fluorides of Cu or Ag that is beyond divalent, the gap in r²SCAN was typically 45 to 65% narrower than HSE06's, which may itself be too wide."], "caution": "Some of these results are doubtful; see the notes after them.", "values": {"host_band_gap_eV": 2.47, "stable_charges": [2, 1, -1], "transition_levels": [{"charges": "+2/+1", "above_valence_band_eV": 0.93, "below_conduction_band_eV": 1.53}, {"charges": "+1/-1", "above_valence_band_eV": 1.2, "below_conduction_band_eV": 1.27}]}, "structure": {"cell": {"a": 3.979, "b": 5.754, "c": 6.978, "beta": 104.16}, "sites": [["Ag", "1a", 0, 0, 0], ["La", "1c", 0, 0, 0.5], ["La", "2n", 0.3854, 0.5, 0.2258], ["O", "2l", 0.5, 0.2538, 0.5], ["O", "4o", 0.1375, 0.2487, 0.8332]], "relaxed_in": "r²SCAN", "starting_structure": "a calculated one, made by putting other elements into a structure from the Materials Project or the Crystallography Open Database and relaxing it with the learned potential PET-OMat"}, "ground_state": {"method": "r²SCAN", "program": "our DFT code", "energy_above_hull_meV_per_atom": 0, "magnetic_order": "none"}, "notes_on_the_results": {"notes": ["Charges from +3 to −1 were calculated, in a supercell of 60 atoms whose images lie 10.5 Å apart. There, at one mean-value k-point, away from Γ, VASP relaxed 16 defect structures with PBEsol, and then, with r²SCAN, the best at each charge that the defect held. A relaxation stops, often at its first step in the second functional, once it is predicted to gain under 4 meV more in the first or 8 meV in the second, and that gain is counted. One that runs out of steps may have up to 50 meV left. The size correction (after Kumagai and Oba) uses a static permittivity of 15 to 22 by axis. Of two sites it is on the one that is lowest at a charge of −1, by 1.02 eV in PBEsol. Its other charges were started only there, and on another site its levels may differ.", "VASP then ran HSE06 on five of the defect's structures and on the perfect cell, with the atoms held. Those are the states that were stable in r²SCAN or might become so, and the hybrid hasn't tested any other charge. The valence-band top is the perfect cell's highest level, moved by r²SCAN's step from its k-point to the true top, and the gap of 2.5 eV is HSE06's by our DFT code.", "As the Fermi level rises through the gap, the defect's charge goes from +2 to +1, then −1. (+2/+1) lies 0.93 eV above the valence-band top and 1.53 eV below the conduction-band bottom. (+1/−1) lies 1.20 eV above the valence-band top and 1.27 eV below the conduction-band bottom. It takes more than one electron at once (negative U), and there the charge 0 lies 0.40 eV higher.", "Counting from the valence-band top, the study from r²SCAN's energies, in the same gap, has (+2/+1) at 0.92 eV; (+1/−1) at 1.08 eV.", "At a charge of −1, it has 4 O at 2.02 to 2.10 Å, where La had 6 O at 2.33 to 2.50 Å (of which 2 O are now 2.96 Å away), and lies 0.6 Å off the site. At a charge of +1, it has 4 O at 2.02 Å, where La had 6 O at 2.33 to 2.50 Å (of which 2 O are now 2.77 to 2.85 Å away), and lies 0.4 Å off the site, and 2 O atoms have moved 0.6 to 0.7 Å towards the defect's site, and two O have formed a bond of 1.53 Å. At a charge of +2, with one unpaired electron and 89% of the atoms' spin on two O, it has 6 O at 2.04 to 2.48 Å, where La had 6 O at 2.33 to 2.50 Å (of which 1 O is now 2.94 Å away), and lies 0.6 Å off the site, and one O atom has moved 1.0 Å towards the defect's site, and two O have formed a bond of 1.38 Å.", "At a charge of +2, HSE06 leaves a force of 1.7 eV/Å, net of any in the perfect cell, on an atom, so that state might gain up to some tenths of an eV by relaxing.", "HSE06 often makes so wide a gap too narrow, by a few tenths of an eV or, in the widest, by over 2 eV, so levels may lie further from one edge or both than is given, and one just inside the true gap may be missed.", "The remaining notes are on the crystal's structure and ground state.", "The crystal's relaxation began in space group P-1 with 10 atoms in the primitive cell, and ended within 0.03 Å of the higher symmetry of space group P2/m."], "on_the_method": {"known_error": "Only two deep acceptors' levels were checked, which were 0.06 and 0.13 eV deeper than measured."}}, "run_times": {"this_property": ["Our DFT code, r²SCAN single point (10 atoms, 60 k-points): 18 s on 4 vCPUs (Intel Xeon).", "Our DFT code, r²SCAN single point (10 atoms, 256 k-points): 6 s on 16 vCPUs (AMD EPYC).", "Our DFT code, HSE06 single point with band energies (10 atoms, 108 k-points, bands at 4 k-points): 3.4 min on 16 vCPUs (Intel Xeon).", "Our DFT code, r²SCAN single point with band energies (10 atoms, 128 k-points, bands at 4 k-points): 22 s on 4 vCPUs (Intel Xeon).", "Our DFT code, r²SCAN DFPT Γ-point phonons, permittivity and Born charges with their ground state (10 atoms, 90 k-points, further k-points of its own for the field's response): 38 s on 16 vCPUs (AMD EPYC).", "pydefect, finite-size charge corrections, 30 runs: 2 to 5 s each on 4 vCPUs, summing to 84 s.", "Its runs, timed or not, include those on the perfect crystal, and the semilocal search for the defect's structures."]}}